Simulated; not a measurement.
{"formula": "AgPdAuF6", "space_group": "P4_2nm", "property": "elastic stiffness", "method": {"name": "r²SCAN, from the stresses under small strains with the atoms relaxed, at 0 K", "program": "dft", "known_error": "In our tests of r²SCAN on semiconductors and insulators without moments, the bulk modulus was typically 6% from the measured one (167 crystals), and the shear modulus 4%, mostly too high (57)."}, "notes": ["The values leave out spin–orbit coupling.", "The remaining notes are on the crystal's structure and ground state.", "r²SCAN puts Cu's and Ag's filled d levels too high, so such a compound's gap is typically 1 to 2 eV too narrow, and can close.", "With spin–orbit coupling a gap in r²SCAN is usually too narrow, so it needn't be nearer the real one than the gap without."], "caution": "Some of these results are doubtful; see the notes after them.", "values": {"bulk_modulus_GPa": null, "shear_modulus_GPa": null, "young_modulus_GPa": null, "poisson_ratio": null, "elastically_stable": null, "elastic_constants_GPa": null, "density_g_per_cm3": 6.44}, "structure": {"cell": {"a": 5.067, "c": 10.548}, "sites": [["Ag", "2a", 0, 0, 0], ["Pd", "2a", 0, 0, 0.3348], ["Au", "2a", 0, 0, 0.6713], ["F", "4c", 0.1831, 0.1831, 0.475], ["F", "4c", 0.1873, 0.1873, 0.1959], ["F", "4c", 0.2267, 0.2267, 0.8346]], "relaxed_in": "r²SCAN", "starting_structure": "a calculated one from the Alexandria database"}, "ground_state": {"method": "r²SCAN", "program": "dft", "energy_above_hull_meV_per_atom": 100, "magnetic_order": "none"}, "notes_on_the_results": {"notes": ["A strain of about 1% moves atoms by up to 0.22 Å, too far for the stresses to be taken as linear in it, so there are no reliable elastic constants. The crystal is very soft along that motion, or unstable. Atoms of the site F1, counting that element's sites in the structure's order, move furthest, one of them roughly along b, under the strain ε₂ = −1%, ε₅ = +1.5% (x along a and y in the plane of a and b).", "A linear fit to the stresses all the same gives, in GPa, C₁₁ = 58.7, C₁₂ = 50.4, C₁₃ = 67.3, C₃₃ = 117, C₄₄ = −3.8, C₆₆ = 25.2 (atoms relaxed under strains of about 1%, x along a and y in the plane of a and b). By those the crystal would be mechanically unstable, but such a fit can't show that it is. These numbers may be far off, and don't count as results."]}, "run_times": {"this_property": ["r²SCAN relaxation in a fixed cell for the elastic constants, 4 runs (18 atoms, 192 k-points): from 31 s (5 steps) to 87 s (9 steps) on 16 vCPUs (AMD EPYC), summing to 3.9 min."]}}